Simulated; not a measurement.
{"material": "amorphous La₀.₆Be₀.₄O₁.₃ on GaN", "family": "amorphous insulators on GaN and silicon carbide", "design": {"channel": "GaN", "host": "La", "guest": "Be", "share": 0.4, "nitrogen": 0}, "what": "one cell of amorphous La₀.₆Be₀.₄O₁.₃", "formula": "Be19La28O61", "method": "Quenched from the melt with the learned potential PET-MAD, which also gave the vibrations, and relaxed with its cell in r²SCAN (our DFT code). The gap with vibrations is from one snapshot, so its difference from the gap at rest is noisy. A gap is at Γ. It passes over one filled level for every 20 anions, and up to as many empty ones that are spread over fewer than ten atoms. The optical permittivity is from r²SCAN in VASP.", "check_against_measurements": {"summary": "Barriers for holes were compared with 18 photoemission values from three groups, mostly of simple oxides on GaN. A change of insulator within one group's values was 0.63 eV off, against 1.03 eV for predicting no change, but among the metal oxides alone it was hardly better than predicting no change. Barriers for electrons failed the same check (1.6 eV off, no better than no change), and oxynitrides, the interface's own dipole and the other properties are unchecked.", "properties": {"barrier for holes": {"bar": "missed, with an error in a change of 0.63 eV, where 0.5 was allowed and predicting no change gives 1.03", "least_change_taken_as_resolved": "0.65 eV"}}, "failed": {"barrier for electrons": "an error in a change of 1.63 eV, against a bar of 0.50 and 1.60 for predicting no change"}}, "known_limit": "Against 12 measured cases on GaN and SiC, ten of this method's conduction edges were within about 0.8 eV, as often high as low. MgO's was about 3 eV too low, and that of an oxide of Al and Ti 1.5 eV too high. So a change in the barrier for electrons between insulators was no better than predicting none.", "caveats": ["By our own rule, a cell is partly crystallised if its cations' strongest Bragg peak is over half a perfect crystal's. Glassy ones have 0.15 to 0.4 of it, and some lie between.", "The hybrid's gaps of these glasses can miss those of real films by about 2 eV either way. Silica's is 9.9 eV against a measured 8.9 (Afanas'ev and Stesmans, 2000), and MgO's barriers on GaN are 2.3 eV for holes and 0.1 for electrons, against a measured 1.2 and 2.8 (Supardan and colleagues, 2019)."], "quench_ps": 14.1, "partly_crystallised": false, "density_g_cm3": 5.599, "optical_permittivity_zz": 3.898, "gap_ev": {"r2scan": 4.104, "hse06": 5.162, "dielectric_dependent_pbe0": 5.962, "dielectric_dependent_pbe0_with_vibrations": 5.813}, "cations": {"Be": {"anions_around": 3.579, "median_bond_angstrom": 1.612}, "La": {"anions_around": 7.25, "median_bond_angstrom": 2.504}}, "largest_force_left_ev_angstrom": 0.03, "structure_from_learned_potential": {"lattice_angstrom": [[11.434, 0.0, 0.0], [0.0, 11.434, 0.0], [0.0, 0.0, 11.434]], "sites_fractional": [["O", 0.3643, 0.5616, 0.4145], ["O", 0.9816, 0.8703, 0.4296], ["Be", 0.1605, 0.3526, 0.1599], ["O", 0.3412, 0.3587, 0.7715], ["O", 0.9888, 0.6044, 0.2353], ["La", 0.1411, 0.2587, 0.7454], ["O", 0.5577, 0.2509, 0.9114], ["La", 0.9427, 0.5327, 0.5499], ["O", 0.9966, 0.7245, 0.6598], ["Be", 0.4128, 0.0944, 0.2557], ["O", 0.5733, 0.5869, 0.3076], ["La", 0.9626, 0.3516, 0.9943], ["O", 0.7818, 0.6423, 0.4364], ["La", 0.4706, 0.3901, 0.3466], ["O", 0.905, 0.3749, 0.4138], ["La", 0.7208, 0.295, 0.4944], ["O", 0.4328, 0.4277, 0.1198], ["La", 0.553, 0.3827, 0.748], ["La", 0.2005, 0.5936, 0.2849], ["O", 0.1611, 0.8907, 0.7723], ["O", 0.5861, 0.9959, 0.8373], ["O", 0.2916, 0.6591, 0.9057], ["La", 0.3028, 0.4609, 0.5927], ["Be", 0.2577, 0.9727, 0.8343], ["La", 0.619, 0.2779, 0.1088], ["Be", 0.3736, 0.1425, 0.4673], ["O", 0.4462, 0.5701, 0.6856], ["O", 0.3753, 0.9876, 0.1559], ["La", 0.8691, 0.1204, 0.2368], ["O", 0.9047, 0.793, 0.9714], ["La", 0.3429, 0.7434, 0.7221], ["La", 0.7564, 0.1599, 0.8502], ["La", 0.877, 0.8775, 0.6228], ["Be", 0.5214, 0.9647, 0.1726], ["Be", 0.1218, 0.6993, 0.5914], ["O", 0.1929, 0.6146, 0.6742], ["O", 0.8038, 0.9306, 0.2138], ["O", 0.0124, 0.0032, 0.1144], ["O", 0.284, 0.2127, 0.556], ["Be", 0.3499, 0.3165, 0.1555], ["O", 0.9845, 0.1878, 0.864], ["O", 0.558, 0.7745, 0.7353], ["La", 0.5774, 0.0153, 0.6296], ["Be", 0.5238, 0.8697, 0.8462], ["O", 0.5392, 0.4152, 0.5342], ["O", 0.5091, 0.1833, 0.4531], ["O", 0.6682, 0.3516, 0.3002], ["Be", 0.591, 0.1075, 0.3764], ["Be", 0.0429, 0.5855, 0.1052], ["O", 0.6656, 0.1993, 0.6739], ["Be", 0.8138, 0.4566, 0.754], ["O", 0.383, 0.8985, 0.8606], ["O", 0.5252, 0.0133, 0.3075], ["Be", 0.706, 0.4787, 0.9412], ["O", 0.7423, 0.4648, 0.6403], ["O", 0.1903, 0.824, 0.5518], ["O", 0.7699, 0.3865, 0.8627], ["O", 0.5711, 0.8358, 0.1704], ["La", 0.4306, 0.0964, 0.9526], ["La", 0.1814, 0.0961, 0.1622], ["O", 0.2518, 0.2759, 0.0661], ["La", 0.1065, 0.273, 0.4076], ["O", 0.104, 0.3812, 0.5777], ["O", 0.118, 0.414, 0.8718], ["La", 0.2957, 0.8038, 0.0498], ["O", 0.4907, 0.7598, 0.4318], ["La", 0.3423, 0.8899, 0.3874], ["Be", 0.0314, 0.9952, 0.4576], ["O", 0.1682, 0.8153, 0.3105], ["La", 0.0563, 0.6362, 0.843], ["La", 0.5552, 0.6252, 0.106], ["O", 0.0491, 0.2677, 0.1846], ["O", 0.0943, 0.6519, 0.4617], ["La", 0.7994, 0.5211, 0.2672], ["O", 0.3815, 0.0142, 0.5616], ["Be", 0.8621, 0.6777, 0.0305], ["Be", 0.1388, 0.916, 0.6401], ["O", 0.6973, 0.8896, 0.5385], ["Be", 0.5859, 0.689, 0.8409], ["O", 0.2828, 0.0933, 0.7649], ["Be", 0.4501, 0.6537, 0.3415], ["O", 0.1339, 0.4771, 0.1061], ["O", 0.1204, 0.709, 0.0811], ["O", 0.5621, 0.773, 0.946], ["O", 0.8393, 0.9807, 0.7972], ["La", 0.2981, 0.456, 0.9491], ["O", 0.2504, 0.3623, 0.2741], ["O", 0.4355, 0.2162, 0.1968], ["La", 0.713, 0.8931, 0.0267], ["O", 0.8086, 0.203, 0.0563], ["O", 0.3749, 0.6932, 0.2202], ["O", 0.6996, 0.466, 0.0736], ["O", 0.7681, 0.6946, 0.1282], ["La", 0.6808, 0.828, 0.343], ["O", 0.036, 0.0894, 0.3636], ["O", 0.7237, 0.1141, 0.3904], ["Be", 0.311, 0.1036, 0.6351], ["O", 0.9375, 0.5661, 0.01], ["O", 0.6216, 0.5629, 0.8746], ["Be", 0.1006, 0.7917, 0.4327], ["O", 0.9333, 0.5088, 0.7529], ["O", 0.3085, 0.0985, 0.3491], ["O", 0.5871, 0.0503, 0.0799], ["La", 0.0116, 0.9772, 0.91], ["O", 0.0535, 0.0096, 0.5928], ["La", 0.6012, 0.6165, 0.5516], ["La", 0.9799, 0.8157, 0.2089], ["O", 0.2154, 0.0018, 0.9698]]}, "structure_after_r2scan": {"lattice_angstrom": [[11.527, 0.207, 0.166], [0.207, 11.177, 0.201], [0.166, 0.201, 11.605]], "sites_fractional": [["O", 0.3669, 0.5535, 0.4065], ["O", 0.9822, 0.8687, 0.4298], ["Be", 0.158, 0.354, 0.1554], ["O", 0.3417, 0.3667, 0.7639], ["O", 0.9963, 0.5988, 0.239], ["La", 0.1381, 0.2698, 0.7477], ["O", 0.5396, 0.2671, 0.9151], ["La", 0.9442, 0.5303, 0.544], ["O", 0.9913, 0.7245, 0.6587], ["Be", 0.4102, 0.0983, 0.2631], ["O", 0.5773, 0.578, 0.3], ["La", 0.9494, 0.3475, 0.9884], ["O", 0.7857, 0.6342, 0.4202], ["La", 0.4839, 0.384, 0.3513], ["O", 0.9091, 0.3647, 0.4199], ["La", 0.7293, 0.2869, 0.4973], ["O", 0.4268, 0.4371, 0.1277], ["La", 0.5485, 0.3874, 0.7404], ["La", 0.2088, 0.588, 0.279], ["O", 0.1632, 0.9099, 0.764], ["O", 0.5802, 0.0028, 0.8345], ["O", 0.3054, 0.6608, 0.9109], ["La", 0.2986, 0.4724, 0.5874], ["Be", 0.2564, 0.9817, 0.8363], ["La", 0.6135, 0.2762, 0.1043], ["Be", 0.3739, 0.135, 0.4739], ["O", 0.4457, 0.5792, 0.668], ["O", 0.3733, 0.996, 0.1617], ["La", 0.862, 0.1261, 0.2398], ["O", 0.9009, 0.7907, 0.9644], ["La", 0.3401, 0.7532, 0.7243], ["La", 0.7468, 0.1554, 0.8493], ["La", 0.876, 0.8856, 0.6177], ["Be", 0.518, 0.9697, 0.171], ["Be", 0.12, 0.7008, 0.596], ["O", 0.1923, 0.6204, 0.6851], ["O", 0.7996, 0.9373, 0.2122], ["O", 0.0086, 0.0014, 0.1134], ["O", 0.2866, 0.2144, 0.5574], ["Be", 0.3485, 0.321, 0.1684], ["O", 0.9814, 0.1879, 0.859], ["O", 0.5479, 0.7821, 0.7398], ["La", 0.5798, 0.0068, 0.6278], ["Be", 0.5193, 0.8765, 0.8486], ["O", 0.5573, 0.4125, 0.5295], ["O", 0.5076, 0.1742, 0.4602], ["O", 0.6856, 0.3238, 0.2933], ["Be", 0.5909, 0.0989, 0.3836], ["Be", 0.0495, 0.5861, 0.1074], ["O", 0.6645, 0.1964, 0.6748], ["Be", 0.8144, 0.4509, 0.751], ["O", 0.3794, 0.9033, 0.8653], ["O", 0.527, 0.0142, 0.306], ["Be", 0.6949, 0.4756, 0.9333], ["O", 0.7501, 0.4683, 0.6377], ["O", 0.1864, 0.8271, 0.55], ["O", 0.7614, 0.3817, 0.8576], ["O", 0.5723, 0.8382, 0.1691], ["La", 0.4209, 0.1061, 0.9518], ["La", 0.1722, 0.094, 0.162], ["O", 0.2642, 0.2716, 0.0736], ["La", 0.1168, 0.26, 0.4178], ["O", 0.1043, 0.3845, 0.5739], ["O", 0.1205, 0.4135, 0.8808], ["La", 0.2938, 0.8063, 0.0492], ["O", 0.4919, 0.753, 0.4268], ["La", 0.3404, 0.8839, 0.3842], ["Be", 0.031, 0.9951, 0.4469], ["O", 0.1688, 0.8172, 0.3099], ["La", 0.0475, 0.6274, 0.8417], ["La", 0.5532, 0.6261, 0.1065], ["O", 0.0441, 0.2735, 0.1669], ["O", 0.1061, 0.6471, 0.4683], ["La", 0.8064, 0.5132, 0.2615], ["O", 0.3814, 0.0072, 0.5732], ["Be", 0.8644, 0.6781, 0.0351], ["Be", 0.1389, 0.9291, 0.6317], ["O", 0.6949, 0.8512, 0.5496], ["Be", 0.5808, 0.6937, 0.8432], ["O", 0.2876, 0.1064, 0.7717], ["Be", 0.4549, 0.6479, 0.3395], ["O", 0.15, 0.4853, 0.1036], ["O", 0.1173, 0.7181, 0.0819], ["O", 0.5673, 0.7779, 0.9466], ["O", 0.8407, 0.9819, 0.7929], ["La", 0.3052, 0.4521, 0.9495], ["O", 0.2397, 0.3567, 0.2752], ["O", 0.4408, 0.2244, 0.2144], ["La", 0.7127, 0.895, 0.0279], ["O", 0.8044, 0.1948, 0.0547], ["O", 0.3785, 0.6998, 0.2233], ["O", 0.7011, 0.4663, 0.0646], ["O", 0.7732, 0.6969, 0.1344], ["La", 0.6806, 0.8301, 0.3387], ["O", 0.0357, 0.088, 0.3481], ["O", 0.7198, 0.0848, 0.4162], ["Be", 0.3158, 0.1073, 0.643], ["O", 0.9419, 0.563, 0.0217], ["O", 0.6094, 0.561, 0.8675], ["Be", 0.1049, 0.7894, 0.4326], ["O", 0.9358, 0.4942, 0.7559], ["O", 0.3076, 0.0974, 0.3595], ["O", 0.5799, 0.0568, 0.0739], ["La", 0.0097, 0.9759, 0.912], ["O", 0.0543, 0.0238, 0.575], ["La", 0.6123, 0.6294, 0.5559], ["La", 0.9784, 0.8137, 0.2163], ["O", 0.2094, 0.0053, 0.9698]]}, "run_times": ["r²SCAN and HSE06 on the channel's crystal in our DFT code (4 atoms): 11 s on 16 vCPUs (Intel Xeon).", "melt, quench and vibrations of the glass with PET-MAD, 6 runs (108 atoms): 2,262 to 2,686 s each on 4 vCPUs (AMD EPYC).", "r²SCAN relaxation of the glass in our DFT code, 6 runs (108 atoms): 210 to 685 s each on 16 vCPUs (AMD EPYC, Intel Xeon).", "levels of the glass in our DFT code, once with HSE06 and twice with dielectric-dependent PBE0, 6 runs (108 atoms): 259 to 440 s each on 16 vCPUs (AMD EPYC, Intel Xeon).", "melt and quench of the insulator on the channel with PET-MAD, 10 runs (292 atoms): 584 to 3,236 s each on 16 vCPUs (AMD EPYC, Intel Xeon).", "r²SCAN relaxation of the stack in our DFT code, 10 runs (382 atoms): 507 to 2,260 s each on 16 vCPUs (Intel Xeon)."]}